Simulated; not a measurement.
{"series": "cyclo[C(CH2CH3)CH2CH2CHCH]* → EtCpH* + H* (EtCpH is 1-ethylcyclopentadiene, C7H10), on the clean faces of conductors", "what_changes": "the face", "about": "These values are gathered from the members' own records, and the series may have further members that aren't given here. A pair of members is compared in the methods that have both. The methods disagree on it if two put it in opposite orders, each by more than any stated margin, and it's otherwise too close to tell if one is within that margin. Signs are counted likewise. A percentage is null where the mean size is within the margin. Agreement between methods doesn't show that they're right.", "quantities": [{"quantity": "the reaction's energy, in eV", "methods_and_checks": ["Plane-wave PAW DFT. rev-vdW-DF2 made the structures and vibrations, from starts that learned potentials proposed, and r²SCAN+rVV10, optB88-vdW and RPBE are single points on those structures. optB88-vdW is close kin to rev-vdW-DF2, so their agreement shows little, and RPBE has no dispersion, so it binds large fragments too weakly. A star marks what is adsorbed. Each fragment is alone in its cell on a clean face, where a film that grows is crowded and rough. Energies are electronic, with no zero-point energy unless they say so. Against 9 binding energies of H, O and small molecules on Ru, Rh and Ir, derived from measurements, the mean absolute error was 0.33 eV (29% of the mean size) in rev-vdW-DF2, 0.49 (43%) in r²SCAN+rVV10, 0.33 (29%) in optB88-vdW and 0.29 (25%) in RPBE. In rev-vdW-DF2, all of them were too strong. RPBE's error is mostly that of NH₃ and two alkanes, which it binds too weakly or not at all. In rev-vdW-DF2, 7 differences between them of over 0.2 eV (0.61 on average) were 25% off, and 100% had the right sign. So rev-vdW-DF2 missed our pass mark (0.2 eV and 25%, with differences under 50% off and 85% right in sign). Trends between faces are barely tested. No measured case had a halogen, a precursor or a large ligand, or was on Mo or a compound."], "members": [{"member": "Co(0001)", "rev-vdW-DF2": -0.36, "r²SCAN+rVV10": -0.43, "optB88-vdW": -0.28, "RPBE": -0.19}, {"member": "CoAl(110)", "rev-vdW-DF2": -0.67, "r²SCAN+rVV10": -0.88, "optB88-vdW": -0.56, "RPBE": -0.49}, {"member": "CoSi₂(110)", "rev-vdW-DF2": -0.06, "r²SCAN+rVV10": -0.29, "optB88-vdW": -0.03, "RPBE": 0.43}, {"member": "CoSi₂(111)", "rev-vdW-DF2": 0.14, "r²SCAN+rVV10": -0.07, "optB88-vdW": 0.35, "RPBE": 0.61}, {"member": "CsCl-type RuSi(110)", "rev-vdW-DF2": -0.02, "r²SCAN+rVV10": -0.04, "optB88-vdW": 0.06, "RPBE": 0.1}, {"member": "Ir(100)", "rev-vdW-DF2": -0.87, "r²SCAN+rVV10": -0.98, "optB88-vdW": -0.81, "RPBE": -0.73}, {"member": "Ir(111)", "rev-vdW-DF2": -0.52, "r²SCAN+rVV10": -0.57, "optB88-vdW": -0.5, "RPBE": -0.41}, {"member": "Ir(211)", "rev-vdW-DF2": -0.79, "r²SCAN+rVV10": -0.91, "optB88-vdW": -0.69, "RPBE": -0.65}, {"member": "IrAl(110)", "rev-vdW-DF2": -0.65, "r²SCAN+rVV10": -0.83, "optB88-vdW": -0.53, "RPBE": -0.62}, {"member": "IrSi(011)", "rev-vdW-DF2": 0.04, "r²SCAN+rVV10": -0.09, "optB88-vdW": 0.14, "RPBE": 0.18}, {"member": "Mo(110)", "rev-vdW-DF2": -0.57, "r²SCAN+rVV10": -0.59, "optB88-vdW": -0.55, "RPBE": -0.52}, {"member": "Ni(111)", "rev-vdW-DF2": -0.28, "r²SCAN+rVV10": -0.28, "optB88-vdW": -0.21, "RPBE": -0.08}, {"member": "NiAl(100)", "rev-vdW-DF2": -0.46, "r²SCAN+rVV10": -0.41, "optB88-vdW": -0.52, "RPBE": -0.38}, {"member": "NiAl(110)", "rev-vdW-DF2": 0.0, "r²SCAN+rVV10": -0.2, "optB88-vdW": 0.15, "RPBE": 0.17}, {"member": "NiSi(010)", "rev-vdW-DF2": -0.5, "r²SCAN+rVV10": -0.58, "optB88-vdW": -0.46, "RPBE": -0.41}, {"member": "NiSi(111)", "rev-vdW-DF2": 0.23, "r²SCAN+rVV10": 0.2, "optB88-vdW": 0.26, "RPBE": 0.25}, {"member": "NiSi₂(111)", "rev-vdW-DF2": 0.25, "r²SCAN+rVV10": 0.18, "optB88-vdW": 0.26, "RPBE": 0.45}, {"member": "Ni₂Al₃(10-11)", "rev-vdW-DF2": 0.03, "r²SCAN+rVV10": -0.03, "optB88-vdW": 0.02, "RPBE": 0.03}, {"member": "Rh(100)", "rev-vdW-DF2": -0.47, "r²SCAN+rVV10": -0.53, "optB88-vdW": -0.39, "RPBE": -0.27}, {"member": "Rh(111)", "rev-vdW-DF2": -0.4, "r²SCAN+rVV10": -0.45, "optB88-vdW": -0.34, "RPBE": -0.27}, {"member": "Rh(211)", "rev-vdW-DF2": -0.49, "r²SCAN+rVV10": -0.53, "optB88-vdW": -0.45, "RPBE": -0.36}, {"member": "Ru(0001)", "rev-vdW-DF2": -0.41, "r²SCAN+rVV10": -0.46, "optB88-vdW": -0.34, "RPBE": -0.34}, {"member": "Ru(10-11)", "rev-vdW-DF2": -0.6, "r²SCAN+rVV10": -0.74, "optB88-vdW": -0.49, "RPBE": -0.27}, {"member": "Ru(10-15)", "rev-vdW-DF2": -0.49, "r²SCAN+rVV10": -0.56, "optB88-vdW": -0.43, "RPBE": -0.34}, {"member": "RuAl(100)", "rev-vdW-DF2": 0.18, "r²SCAN+rVV10": 0.41, "optB88-vdW": 0.12, "RPBE": 0.28}, {"member": "RuAl(110)", "rev-vdW-DF2": -0.41, "r²SCAN+rVV10": -0.44, "optB88-vdW": -0.36, "RPBE": -0.26}, {"member": "δ-Ni₂Si(100)", "rev-vdW-DF2": -0.28, "r²SCAN+rVV10": -0.29, "optB88-vdW": -0.21, "RPBE": -0.18}], "agreement": {"margin": 0.05, "all methods but RPBE": {"on_each_member's_sign": {"agree": 21, "disagree": 3, "too_close_to_tell": 3}, "on_each_pair's_order": {"agree": 284, "disagree": 13, "too_close_to_tell": 54}}, "all methods": {"on_each_member's_sign": {"agree": 21, "disagree": 4, "too_close_to_tell": 2}, "on_each_pair's_order": {"agree": 270, "disagree": 26, "too_close_to_tell": 55}}, "r²SCAN+rVV10 against rev-vdW-DF2": {"on_each_member's_sign": {"agree": 22, "disagree": 1, "too_close_to_tell": 4}, "on_each_pair's_order": {"agree": 303, "disagree": 1, "too_close_to_tell": 47}, "mean_difference": -0.0726, "mean_absolute_difference_as_percent_of_the_mean_size": 24.8, "mean_absolute_difference_in_changes_between_members_as_percent_of_their_mean_size": 27.0}, "optB88-vdW against rev-vdW-DF2": {"on_each_member's_sign": {"agree": 22, "disagree": 0, "too_close_to_tell": 5}, "on_each_pair's_order": {"agree": 296, "disagree": 2, "too_close_to_tell": 53}, "mean_difference": 0.0607, "mean_absolute_difference_as_percent_of_the_mean_size": 18.7, "mean_absolute_difference_in_changes_between_members_as_percent_of_their_mean_size": 17.2}, "RPBE against rev-vdW-DF2": {"on_each_member's_sign": {"agree": 22, "disagree": 1, "too_close_to_tell": 4}, "on_each_pair's_order": {"agree": 289, "disagree": 14, "too_close_to_tell": 48}, "mean_difference": 0.154, "mean_absolute_difference_as_percent_of_the_mean_size": 40.9, "mean_absolute_difference_in_changes_between_members_as_percent_of_their_mean_size": 31.4}}}, {"quantity": "the barrier, as the rise from the reactants to the highest of them, the top and the products, in eV", "methods_and_checks": ["Plane-wave PAW DFT. rev-vdW-DF2 made the structures and vibrations, from starts that learned potentials proposed, and r²SCAN+rVV10, optB88-vdW and RPBE are single points on those structures. optB88-vdW is close kin to rev-vdW-DF2, so their agreement shows little, and RPBE has no dispersion, so it binds large fragments too weakly. A star marks what is adsorbed. Each fragment is alone in its cell on a clean face, where a film that grows is crowded and rough. Energies are electronic, with no zero-point energy unless they say so. Against 15 barriers of small molecules on Ru, Rh, Ir and NiAl, derived from measurements (three are those of functionals that match molecular beams, one of them RPBE), the mean absolute error was 0.41 eV (46% of the mean size) in rev-vdW-DF2, 0.50 (55%) in r²SCAN+rVV10, 0.35 (39%) in optB88-vdW and 0.16 (18%) in RPBE. On average rev-vdW-DF2 put the 7 from the gas 0.56 eV (77%) too low, the 5 splittings on the surface 0.29 eV (31%) too low and the 3 recombinations 0.28 eV (22%) too high. In rev-vdW-DF2, 29 differences between them of over 0.2 eV (0.87 on average) were 58% off, and 86% had the right sign. So rev-vdW-DF2 missed our pass mark (0.2 eV and 25%, with differences under 50% off and 85% right in sign). RPBE met it. Trends between faces are barely tested. No measured case had a halogen, a precursor or a large ligand, or was on Mo or a silicide."], "members": [{"member": "Co(0001)", "rev-vdW-DF2": 0.29, "r²SCAN+rVV10": 0.34, "optB88-vdW": 0.38, "RPBE": 0.44}, {"member": "CoAl(110)", "rev-vdW-DF2": 0.45, "r²SCAN+rVV10": 0.34, "optB88-vdW": 0.55, "RPBE": 0.59}, {"member": "CoSi₂(110)", "rev-vdW-DF2": 0.66, "r²SCAN+rVV10": 0.51, "optB88-vdW": 0.83, "RPBE": 0.78}, {"member": "CoSi₂(111)", "rev-vdW-DF2": 0.85, "r²SCAN+rVV10": 0.82, "optB88-vdW": 0.95, "RPBE": 1.08}, {"member": "CsCl-type RuSi(110)", "rev-vdW-DF2": 0.76, "r²SCAN+rVV10": 0.77, "optB88-vdW": 0.86, "RPBE": 0.75}, {"member": "Ir(100)", "rev-vdW-DF2": 0.09, "r²SCAN+rVV10": 0.06, "optB88-vdW": 0.16, "RPBE": 0.19}, {"member": "Ir(111)", "rev-vdW-DF2": 0.31, "r²SCAN+rVV10": 0.28, "optB88-vdW": 0.39, "RPBE": 0.4}, {"member": "Ir(211)", "rev-vdW-DF2": 0.16, "r²SCAN+rVV10": 0.1, "optB88-vdW": 0.27, "RPBE": 0.34}, {"member": "IrAl(110)", "rev-vdW-DF2": 0.61, "r²SCAN+rVV10": 0.46, "optB88-vdW": 0.74, "RPBE": 0.65}, {"member": "IrSi(011)", "rev-vdW-DF2": 1.09, "r²SCAN+rVV10": 1.08, "optB88-vdW": 1.22, "RPBE": 1.28}, {"member": "Mo(110)", "rev-vdW-DF2": 0.19, "r²SCAN+rVV10": 0.22, "optB88-vdW": 0.23, "RPBE": 0.22}, {"member": "Ni(111)", "rev-vdW-DF2": 0.35, "r²SCAN+rVV10": 0.4, "optB88-vdW": 0.44, "RPBE": 0.5}, {"member": "NiAl(100)", "rev-vdW-DF2": 0.86, "r²SCAN+rVV10": 0.93, "optB88-vdW": 0.85, "RPBE": 0.91}, {"member": "NiAl(110)", "rev-vdW-DF2": 0.65, "r²SCAN+rVV10": 0.63, "optB88-vdW": 0.7, "RPBE": 0.57}, {"member": "NiSi(010)", "rev-vdW-DF2": 0.43, "r²SCAN+rVV10": 0.44, "optB88-vdW": 0.57, "RPBE": 0.7}, {"member": "NiSi(111)", "rev-vdW-DF2": 1.26, "r²SCAN+rVV10": 1.29, "optB88-vdW": 1.37, "RPBE": 1.41}, {"member": "NiSi₂(111)", "rev-vdW-DF2": 1.17, "r²SCAN+rVV10": 1.21, "optB88-vdW": 1.2, "RPBE": 1.36}, {"member": "Ni₂Al₃(10-11)", "rev-vdW-DF2": 1.1, "r²SCAN+rVV10": 1.16, "optB88-vdW": 1.1, "RPBE": 1.15}, {"member": "Rh(100)", "rev-vdW-DF2": 0.14, "r²SCAN+rVV10": 0.09, "optB88-vdW": 0.27, "RPBE": 0.3}, {"member": "Rh(111)", "rev-vdW-DF2": 0.34, "r²SCAN+rVV10": 0.36, "optB88-vdW": 0.41, "RPBE": 0.43}, {"member": "Rh(211)", "rev-vdW-DF2": 0.18, "r²SCAN+rVV10": 0.18, "optB88-vdW": 0.26, "RPBE": 0.33}, {"member": "Ru(0001)", "rev-vdW-DF2": 0.41, "r²SCAN+rVV10": 0.43, "optB88-vdW": 0.47, "RPBE": 0.41}, {"member": "Ru(10-11)", "rev-vdW-DF2": 0.12, "r²SCAN+rVV10": 0.13, "optB88-vdW": 0.14, "RPBE": 0.15}, {"member": "Ru(10-15)", "rev-vdW-DF2": 0.17, "r²SCAN+rVV10": 0.2, "optB88-vdW": 0.26, "RPBE": 0.18}, {"member": "RuAl(100)", "rev-vdW-DF2": 1.21, "r²SCAN+rVV10": 1.25, "optB88-vdW": 1.31, "RPBE": 1.45}, {"member": "RuAl(110)", "rev-vdW-DF2": 0.21, "r²SCAN+rVV10": 0.19, "optB88-vdW": 0.27, "RPBE": 0.34}, {"member": "δ-Ni₂Si(100)", "rev-vdW-DF2": 0.2, "r²SCAN+rVV10": 0.17, "optB88-vdW": 0.31, "RPBE": 0.3}], "agreement": {"margin": 0.05, "all methods but RPBE": {"on_each_member's_sign": {"agree": 27, "disagree": 0}, "on_each_pair's_order": {"agree": 294, "disagree": 5, "too_close_to_tell": 52}}, "all methods": {"on_each_member's_sign": {"agree": 27, "disagree": 0}, "on_each_pair's_order": {"agree": 285, "disagree": 12, "too_close_to_tell": 54}}, "r²SCAN+rVV10 against rev-vdW-DF2": {"on_each_member's_sign": {"agree": 27, "disagree": 0}, "on_each_pair's_order": {"agree": 300, "disagree": 1, "too_close_to_tell": 50}, "mean_difference": -0.00815, "mean_absolute_difference_as_percent_of_the_mean_size": 8.1, "mean_absolute_difference_in_changes_between_members_as_percent_of_their_mean_size": 14.6}, "optB88-vdW against rev-vdW-DF2": {"on_each_member's_sign": {"agree": 27, "disagree": 0}, "on_each_pair's_order": {"agree": 305, "disagree": 0, "too_close_to_tell": 46}, "mean_difference": 0.0833, "mean_absolute_difference_as_percent_of_the_mean_size": 15.9, "mean_absolute_difference_in_changes_between_members_as_percent_of_their_mean_size": 11.3}, "RPBE against rev-vdW-DF2": {"on_each_member's_sign": {"agree": 27, "disagree": 0}, "on_each_pair's_order": {"agree": 298, "disagree": 2, "too_close_to_tell": 51}, "mean_difference": 0.109, "mean_absolute_difference_as_percent_of_the_mean_size": 21.9, "mean_absolute_difference_in_changes_between_members_as_percent_of_their_mean_size": 22.5}}}]}